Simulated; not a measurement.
{"formula": "PdAu3Zn4", "space_group": "Pmma", "property": "Mössbauer parameters", "of": {"nucleus": "197Au"}, "method": {"name": "r²SCAN", "program": "dft", "known_error": "Those of linear gold(I) were 11 to 38% too small, and those of square-planar gold(III) up to 1.9 mm/s off, most of all where the measured one is near zero."}, "notes": ["Spin–orbit coupling is left out, which can move the gradients at and beside Au. In our tests it moved some heavy elements' by next to nothing, and Bi's in Bi₂Se₃ by over half."], "caution": "Some of these results are doubtful; see the notes after them.", "values": {"sites": {"Au1": {"isomer_shift_mm_per_s": null, "quadrupole_splitting_mm_per_s": -1.06, "Vzz_1e21_V_per_m2": -9.39, "asymmetry": 0.65, "Vzz_axis": "along b (towards a neighbouring Pd)"}, "Au2": {"isomer_shift_mm_per_s": null, "quadrupole_splitting_mm_per_s": 0.31}, "Au3": {"isomer_shift_mm_per_s": null, "quadrupole_splitting_mm_per_s": -0.2}}}, "structure": {"cell": {"a": 8.911, "b": 6.092, "c": 4.473}, "sites": [["Pd", "2a", 0, 0, 0], ["Au", "2b", 0, 0.5, 0], ["Au", "2e", 0.25, 0, 0.4709], ["Au", "2f", 0.25, 0.5, 0.4739], ["Zn", "4h", 0, 0.2429, 0.5], ["Zn", "4k", 0.25, 0.2428, 0.9721]], "relaxed_in": "r²SCAN", "starting_structure": "a calculated one from the Alexandria database"}, "ground_state": {"method": "r²SCAN", "program": "dft", "energy_above_hull_meV_per_atom": 7, "magnetic_order": "none"}, "notes_on_the_results": {"notes": ["The parameters are for atoms at rest. Velocities are for the γ ray of 77.3 keV. The splitting has the sign of eQVzz, for the ground level's tabulated quadrupole moment Q of +547 mb (Stone, IAEA, INDC(NDS)-0833, 2021). A site's number counts its element's sites in the structure's order.", "At Au1 the isomer shift comes out as +1.96 mm/s.", "At Au1, a coarser mesh of k-points changes the quadrupole splitting by 0.07 mm/s.", "At Au2 the isomer shift comes out as +2.23 mm/s.", "At Au2, a coarser mesh of k-points changes the quadrupole splitting by 0.10 mm/s.", "So its gradient, in 10²¹ V/m², isn't given as a value: Vzz = +2.91 along b and η = 0.23.", "At Au3 the isomer shift comes out as +2.17 mm/s.", "At Au3, a coarser mesh of k-points changes the quadrupole splitting by 0.09 mm/s.", "So its gradient, in 10²¹ V/m², isn't given as a value: Vzz = −1.88 along b (towards a neighbouring Au) and η = 0.32.", "By Löwdin's projections in the DFT code, Au1's d orbitals hold 9.78 electrons, and dxy + dx²−y² − (dxz + dyz)/2 − dz² is +0.01, with z along the axis of Vzz; Au2's d orbitals hold 9.78 electrons, and dxy + dx²−y² − (dxz + dyz)/2 − dz² is 0.00, with z along the axis of Vzz; Au3's d orbitals hold 9.79 electrons, and dxy + dx²−y² − (dxz + dyz)/2 − dz² is 0.00, with z along the axis of Vzz. These counts move charge from anions to cations, so they compare only between sites with like neighbours, and to about 0.03 electron. A positive imbalance makes Vzz more positive, but uneven p orbitals, which aren't counted, often outweigh it.", "The isomer shift is against a source in Pt, from the density at the nucleus by a straight line that is fitted to the measured shifts of 12 sites. It misses those by nearly a fifth of their range, so the shift isn't given as a value."]}, "run_times": {"this_property": ["r²SCAN single point with electric field gradients (16 atoms, 800 k-points): 3.1 min on 4 vCPUs (Intel Xeon).", "r²SCAN single point with electric field gradients on a coarser k-mesh as a check (16 atoms, 378 k-points): 79 s on 4 vCPUs (Intel Xeon).", "r²SCAN single point (16 atoms, 378 k-points): 37 s on 16 vCPUs (Intel Xeon).", "Together these used 28 vCPU-minutes."]}}